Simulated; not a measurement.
{"formula": "V2Te3", "space_group": "P-1", "property": "relaxed structure and formation energy", "method": {"name": "r²SCAN", "program": "dft", "known_error": "On magnetic metals in our tests, it missed measured formation enthalpies by 0.08 eV per atom and volumes by 2% on average. Its competing phases and elements may have used any of our builds. Put on one zero, their energies agreed within 0.13 meV per atom in nine of ten, but about one magnetic run in fifty ended in another state."}, "notes": ["A learned potential took the relaxation's first steps, and DFT finished it. No distortion of lower symmetry was looked for, except any that an order of spins or orbitals brings, so the crystal may be unstable against one.", "The values with spin–orbit coupling rest on a further run, with no atom moved and the spins started along c. All the others leave it out.", "The hull is built from a list of measured and predicted phases of these elements, in the same method. Most of those were relaxed by a learned potential and then loosely by DFT, which in a few left the potential's cell as it was.", "In our tests the cohesive energies of 22 transition metals missed by 0.4 eV per atom on average, and a compound carries its elements' errors in proportion.", "The states at the Fermi level are averaged over about 0.1 eV.", "A label such as V1 counts that element's sites, in the structure's order.", "The formation energy is relative to bcc V and trigonal Te.", "r²SCAN can give a metal moments that are too large, or that the real one lacks, and can choose the wrong order.", "r²SCAN's large moments on V made several metals' volumes over 5% too large in our tests."], "structure": {"cell": {"a": 7.361, "b": 7.869, "c": 9.293, "alpha": 90.24, "beta": 103.2, "gamma": 104.89}, "sites": [["V", "2i", 0.0194, 0.2463, 0.0295], ["V", "2i", 0.3066, 0.5475, 0.3226], ["V", "2i", 0.3227, 0.113, 0.316], ["V", "2i", 0.332, 0.3244, 0.8237], ["Te", "2i", 0.0283, 0.2529, 0.3201], ["Te", "2i", 0.063, 0.7718, 0.2826], ["Te", "2i", 0.2758, 0.5703, 0.0202], ["Te", "2i", 0.2823, 0.0642, 0.0199], ["Te", "2i", 0.3811, 0.5885, 0.6319], ["Te", "2i", 0.4208, 0.1129, 0.6296]], "relaxed_in": "r²SCAN", "before_relaxation": {"source": "a guess, made by putting other elements into another crystal's structure, and relaxing or resizing it with learned potentials", "space_group": "P-1", "cell": {"a": 7.36, "b": 7.831, "c": 9.262, "alpha": 90.52, "beta": 103.65, "gamma": 105.01}, "sites": [["V", "2i", 0.0187, 0.2491, 0.0364], ["V", "2i", 0.3065, 0.5448, 0.3214], ["V", "2i", 0.3188, 0.1098, 0.3176], ["V", "2i", 0.3327, 0.3243, 0.8241], ["Te", "2i", 0.0259, 0.2517, 0.3269], ["Te", "2i", 0.0631, 0.771, 0.2814], ["Te", "2i", 0.2768, 0.5704, 0.0192], ["Te", "2i", 0.2798, 0.0631, 0.0204], ["Te", "2i", 0.3807, 0.5914, 0.6322], ["Te", "2i", 0.4188, 0.1116, 0.63]]}}, "values": {"formation_energy_eV_per_atom": -0.575, "energy_above_hull_meV_per_atom": 4, "cohesive_energy_eV_per_atom": 3.81, "band_gap_eV": 0.0, "states_at_fermi_level_per_eV_per_atom": 0.26, "unenhanced_sommerfeld_coefficient_mJ_per_K2_per_mol_of_atoms": 0.61, "density_g_per_cm3": 6.37, "volume_Å3_per_atom": 25.27, "magnetic_order": "ferromagnetic", "kind_of_order_is_decided_in_this_method": true, "net_moment_μB_per_formula_unit": 4.06, "formation_energy_with_spin_orbit_eV_per_atom": -0.569, "band_gap_with_spin_orbit_eV": 0.0, "states_at_fermi_level_with_spin_orbit_per_eV_per_atom": 0.28, "dimensions_of_bonding": 3, "is_polar": false, "nearest_neighbours_Å": {"V–Te": 2.67}, "neighbours": {"V1 and V2": "6 Te at 2.67 to 2.86 Å and 1 V at 3.20 to 3.26 Å [VTe₆ octahedron, angles 78 to 101°]", "V3": "6 Te at 2.68 to 2.88 Å [VTe₆ octahedron, angles 77 to 101°]", "V4": "6 Te at 2.74 to 2.82 Å and 2 V at 3.20 and 3.26 Å [VTe₆ octahedron, angles 85 to 98°]", "Te1": "3 V (1 at 2.67, 1 at 2.68 and 1 at 2.69 Å)", "Te2": "4 V at 2.75 to 2.84 Å", "Te3": "5 V at 2.77 to 2.86 Å", "Te4 and Te5": "4 V at 2.70 to 2.80 Å", "Te6": "4 V at 2.74 to 2.88 Å"}, "lowest_mixture_of_other_formulas": [{"formula": "V3Te4", "space_group": "C2/m", "share_of_atoms": 0.7, "formation_energy_eV_per_atom": -0.595, "structure_is_from": "the Materials Project"}, {"formula": "VTe2", "space_group": "Pa-3", "share_of_atoms": 0.3, "formation_energy_eV_per_atom": -0.54, "structure_is_by_analogy": true}], "energy_above_that_mixture_meV_per_atom": 4}, "notes_on_the_results": {"notes": ["Through its 6 Te, each V shares faces with 0 to 2 V, edges with 1 to 6 V, and corners with 3 to 12 V (V–Te–V 125 to 131°).", "Another structure of this formula, one built by analogy with a form of Cr₂Te₃, in space group P-31c, lies 29 meV per atom above the crystal.", "The relaxed crystal is itself among the listed phases, one built by analogy.", "It has no gap, as the valence and conduction bands overlap, by at least 0.62 eV.", "With spin–orbit coupling it has no gap, as the valence and conduction bands, of both spins together, overlap by at least 0.35 eV. Without it there is none, as they overlap by at least 0.26 eV. The two overlaps come from different k-points, so a change in them needn't all be the coupling's."]}, "run_times": {"relaxation_and_ground_state": ["The learned potential PET-OMat, first guess at the structure, which DFT may not use (20 atoms): 9 s on 4 vCPUs (Intel Xeon).", "r²SCAN single point, 49 runs: from 15 s (20 atoms, 24 k-points, spin-polarised) to 3.2 min (80 atoms, 32 k-points, spin-polarised, light settings) on 16 vCPUs (AMD EPYC), summing to 41 min.", "r²SCAN relaxation, 2 runs (spin-polarised): 2.3 min (20 atoms, 80 k-points, 9 steps) and 2.7 min (40 atoms, 40 k-points, 5 steps) on 16 vCPUs (AMD EPYC).", "r²SCAN single point with band energies, 3 runs (20 atoms, 192 k-points, spin-polarised): from 82 s (bands at 15 k-points) to 2.5 min (bands at 274 k-points) on 16 vCPUs (AMD EPYC), summing to 5.4 min.", "r²SCAN single point with density of states (20 atoms, 40 k-points, 320-point k-mesh for the density of states, spin-polarised): 87 s on 16 vCPUs (AMD EPYC).", "r²SCAN+SOC single point with density of states (20 atoms, 40 k-points, 320-point k-mesh for the density of states): 3.2 min on 16 vCPUs (AMD EPYC).", "r²SCAN+SOC single point with band energies (20 atoms, 40 k-points, bands at 18 k-points): 98 s on 16 vCPUs (AMD EPYC).", "Together these used 15 vCPU-hours."]}}